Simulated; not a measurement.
{"formula": "ZrMo2O8", "space_group": "Pmn2_1", "property": "vacancy", "of": {"defect": "Zr vacancy", "charge": 0}, "method": {"name": "r²SCAN supercell, relaxed in a fixed cell", "program": "dft", "known_error": "In 25 pure metals the vacancy's energy was 0.3 eV from the measured one on average and up to 1.1 eV off, and five vacancies other than O's in compounds with a gap were 0.2 to 1.1 eV too low; no alloy or metallic compound was checked, and of magnetic compounds only two oxides, whose O vacancies were 0.3 and 0.9 eV too high."}, "notes": ["Those differ slightly, which adds to the error of any difference between the runs, and can by itself fail a check.", "It is in a supercell of 88 atoms that repeats every 11.8 Å.", "In the compound the chemical potential of Zr is at most its element's, and wherever it is lower, the vacancy costs less by as much.", "Only the neutral defect was calculated, though in a crystal with a gap a charged one may cost less.", "The remaining notes are on the crystal's structure and ground state.", "A real form can lie above another if it is made at high pressure or temperature. DFT can also misrank two forms, as r²SCAN puts rutile above anatase, and hcp Co above bcc.", "In a wide-gap oxide of Ti, V, Nb, Ta, Mo or W, the gap in r²SCAN is typically 0 to 15% below the measured edge of absorption, by our tests."], "caution": "The crystal's structure or ground state is in some doubt; see the notes after the results.", "values": {"formation_energy_with_its_atom_put_in_its_element_eV": 15.06, "the_same_with_no_atom_moved_eV": 19.67, "element_as": "ω-Zr (space group P6/mmm, lower in r²SCAN than its usual form)", "change_of_net_moment_muB": null}, "structure": {"cell": {"a": 5.908, "b": 7.342, "c": 9.194}, "sites": [["Zr", "2a", 0, 0.2389, 0], ["Mo", "2a", 0, 0.078, 0.4012], ["Mo", "2a", 0, 0.5459, 0.676], ["O", "2a", 0, 0.1268, 0.2119], ["O", "2a", 0, 0.2756, 0.4991], ["O", "2a", 0, 0.3494, 0.7951], ["O", "2a", 0, 0.7238, 0.7929], ["O", "4b", 0.2433, 0.9453, 0.447], ["O", "4b", 0.2455, 0.4196, 0.0725]], "relaxed_in": "r²SCAN", "starting_structure": "a calculated one from the Materials Project"}, "ground_state": {"method": "r²SCAN", "program": "dft", "energy_above_hull_meV_per_atom": 8, "magnetic_order": "none"}, "notes_on_the_results": {"notes": ["Relaxing moves the nearest atoms: 6 O by 0.16 to 2.01 Å outwards. That counts only the distance from the site, and the whole move is up to 2.99 Å. The distances that shorten by 0.4 Å or more, to under 3.6 Å, are 2 Mo–O from 2.57 to 1.89 Å, 1 O–O from 2.90 to 1.21 Å, 1 Mo–O from 3.44 to 2.23 Å, 1 Mo–O from 3.44 to 2.96 Å, 1 Mo–O from 5.88 to 3.14 Å, 1 Mo–O from 3.89 to 3.44 Å and 26 more, which may include new bonds. Further out, 2 Mo and 4 O move by 0.8 to 2.5 Å.", "It has a moment of 2.00 μB. A state with another net moment lies within 0.02 eV of this one, so its moment is unsure. The crystal's gap in r²SCAN is 3.62 eV, and the vacancy leaves 6.0 electrons in it, about 0.5 eV above the valence band, and 4.0 empty states in it, about 3.2 eV above the valence band. Further empty levels lie down to about 0.2 eV under the conduction band, and further filled levels lie up to about 0.2 eV above the valence band.", "A learned potential (PET-OMat) gave DFT its first guess. It also pushed the atoms around this vacancy to look for other minima, and the lowest that it reached in that way led DFT to the form that counts. Such a search can miss a still lower one. Six further starting structures for DFT had a new bond or two between the vacancy's anions. Those gave no clearly lower form. The potential also relaxed nearby atoms of other elements into the empty site. Only its lowest result was a further starting structure for DFT, with one Mo moved in from 3.7 Å away. That gave no clearly lower form. Also relaxed: the same site from a starting structure with another element's atom in the empty site, 0.02 eV higher (its largest move is Mo's 3.72 Å, its shortest new contact is O–O at 1.41 Å and its highest filled level lies about 2.4 eV above the valence band); the same site from a starting structure with bonded anions, 0.21 eV higher (its largest move is O's 2.63 Å, its shortest new contact is O–O at 1.20 Å and its highest filled level lies about 0.7 eV above the valence band); the same site from a starting structure with bonded anions, 0.75 eV higher (its largest move is O's 2.34 Å, its shortest new contact is O–O at 1.21 Å and its highest filled level lies about 0.7 eV above the valence band); the same site from a starting structure with bonded anions, 0.97 eV higher; the same site from a starting structure with bonded anions, 1.02 eV higher; the same site from a starting structure with bonded anions, 1.82 eV higher; the same site from a starting structure with bonded anions, 2.55 eV higher; the same site from the undistorted crystal, 3.02 eV higher.", "The remaining notes are on the crystal's structure and ground state.", "The crystal lies 8 meV per atom above another structure of this formula, a measured one (COD 1540280) in space group C2/c."]}, "run_times": {"this_property": ["The learned potential PET-OMat, relaxations of a supercell with a vacancy (87 atoms, 1 defect position): 2.9 min on 16 vCPUs (Intel Xeon).", "r²SCAN relaxation in a fixed cell, 13 runs (4 k-points): from 63 s (87 atoms, spin-polarised, 9 steps) to 3.9 min (87 atoms, 39 steps) on 16 vCPUs (AMD EPYC), summing to 27 min.", "r²SCAN relaxation in a fixed cell (87 atoms, 4 k-points, 14 steps): 13 min on 4 vCPUs (Intel Xeon).", "r²SCAN single point, 20 runs (87 atoms, spin-polarised): from 31 s to 7.1 min (both of those: 4 k-points) on 16 vCPUs, summing to 31 min.", "r²SCAN single point, 6 runs: from 13 s (22 atoms, 16 k-points) to 8.0 min (87 atoms, 4 k-points, spin-polarised) on 4 vCPUs, summing to 21 min.", "r²SCAN single point (87 atoms, 4 k-points, spin-polarised): 2.0 min on 16 vCPUs (AMD EPYC).", "Together these used 19 vCPU-hours.", "Its runs, timed or not, include those on the perfect crystal, but not any shared ones behind its element's energy.", "Besides those, the learned potential PET-OMat, relaxations with an atom of another element moved into the empty site: 11 min on 16 vCPUs (Intel Xeon), for 64 vacancies at once."]}}